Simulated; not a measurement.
{"formula": "La2Rh4GaGe3", "space_group": "P-4m2", "property": "orbital make-up of the electronic states", "method": {"name": "r²SCAN, with Löwdin's projections of the states", "program": "our DFT code", "known_error": "In our tests on 61 crystals, our DFT code and VASP agreed within 0.05 eV on a centre and 1 point on a share nine times in ten, but another choice of orbitals often changes a share by 10 to 60% of itself, and typically moves a centre by 0.1 eV, or by 0.3 for an early metal's d and 0.7 for a metal's p."}, "notes": ["Our DFT code projects the states on free atoms' orbitals, made orthogonal by Löwdin's method, and our own script averages over energy, so counts and shares are approximate.", "A shell's centre is the mean energy of the middle 80% of its filled states, over all its element's atoms, and its marks are the means around their 10% and 90% points. Its count includes its share of the bonds, so a formally empty shell has one too.", "Energies are from the Fermi level, and states are counted down to −12 eV, or −17 for La 5d, Ga 4s, Ga 4p, Ge 4s and Ge 4p. A shell may have gaps between its marks, so its centre is a mean and needn't be a level. Weight in a distant band can pull a mark far out, and the centre too.", "Densities of states are of both spins, and are converged to about 5%, except beside narrow peaks and in dips. Those at the Fermi level are averaged over about 0.1 eV, so beside a steep edge they take in its tail.", "The rest of the states lies in shells that aren't named, such as most elements' outer s, or in no orbital, as between the atoms. Most metals' empty p shells aren't projected on, so their neighbours' counts and shares take in part of that weight.", "The d shell of La is wide enough to take in part of the neighbours' states, so its weight in the filled states and at the Fermi level can be too high.", "The f shell of La is empty in the free atom, so its count is mixed in from other states, and its weight in the filled states and at the Fermi level depends much on the projection."], "structure": {"cell": {"a": 4.276, "c": 10.172}, "sites": [["La", "2g", 0, 0.5, 0.2537], ["Rh", "1a", 0, 0, 0], ["Rh", "1b", 0.5, 0.5, 0], ["Rh", "2g", 0, 0.5, 0.6299], ["Ga", "1c", 0.5, 0.5, 0.5], ["Ge", "1d", 0, 0, 0.5], ["Ge", "2g", 0, 0.5, 0.8731]], "relaxed_in": "r²SCAN", "starting_structure": "a calculated one from the Alexandria database"}, "values": {"filled_shells": {"La 5d": {"electrons_per_atom": 2.0, "centre_eV": -2.71, "lower_mark_eV": -7.7, "upper_mark_eV": -0.3}, "La 4f": {"electrons_per_atom": 0.2, "centre_eV": -1.9, "lower_mark_eV": -4.8, "upper_mark_eV": -0.2}, "Rh 4d": {"electrons_per_atom": 8.4, "centre_eV": -2.75, "lower_mark_eV": -4.6, "upper_mark_eV": -1.3}, "Ga 4s": {"electrons_per_atom": 1.1, "centre_eV": -6.69, "lower_mark_eV": -8.7, "upper_mark_eV": -2.3}, "Ga 4p": {"electrons_per_atom": 1.9, "centre_eV": -3.24, "lower_mark_eV": -8.0, "upper_mark_eV": -0.4}, "Ge 4s": {"electrons_per_atom": 1.3, "centre_eV": -9.2, "lower_mark_eV": -10.0, "upper_mark_eV": -4.8}, "Ge 4p": {"electrons_per_atom": 2.7, "centre_eV": -3.43, "lower_mark_eV": -5.4, "upper_mark_eV": -0.7}}, "states_at_the_fermi_level_per_eV_per_atom": 0.67, "mean_states_per_eV_per_atom_in_ranges_from_the_fermi_level": {"−1.5 to 0 eV": 0.53, "−0.3 to 0 eV": 0.63, "0 to 0.3 eV": 0.63, "0 to 1.5 eV": 0.53}, "shares_at_the_fermi_level_percent": {"Rh 4d": 32, "La 5d": 26, "Ge 4p": 22, "Ga 4p": 9, "La 4f": 3, "Ge 4s": 2, "Ga 4s": 1, "the rest": 6}, "states_at_the_fermi_level_per_eV_per_atom_of_its_element": {"La 5d": 0.86, "La 4f": 0.1, "Rh 4d": 0.55, "Ga 4s": 0.05, "Ga 4p": 0.58, "Ge 4s": 0.047, "Ge 4p": 0.48}}, "ground_state": {"method": "r²SCAN", "program": "our DFT code", "energy_above_hull_meV_per_atom": 16, "magnetic_order": "none"}, "notes_on_the_results": {"notes": ["Within 1.5 eV of the Fermi level the density of states, per eV and atom and averaged over about 0.1 eV, is highest (0.75) at the lower end of that range. Within 1.5 eV of the Fermi level it is lowest (0.33) at +1.20 eV."]}, "run_times": {"this_property": ["Our DFT code, r²SCAN single point with density of states (10 atoms, 256 k-points, 1,575-point k-mesh for the density of states): 33 s on 16 vCPUs (AMD EPYC)."]}}